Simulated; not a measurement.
{"formula": "LuAu2", "space_group": "I4/mmm", "property": "relaxed structure and ground state", "method": {"name": "PBE0", "program": "dft", "in_general": "The crystal is relaxed with density functional theory in a plane-wave PAW code, using PBE0, a hybrid functional with a quarter of exact exchange, with spin. DFT starts from a learned potential's guess (PET-MAD or PET-OMat) where that lies near the starting structure, and from the starting structure too where the guess goes far. A few collinear magnetic orders are tried wherever a moment survives, and the relaxation keeps the starting symmetry unless such an order lowers it. All this is at 0 K, for perfectly ordered crystals, without zero-point energy, spin–orbit coupling, a Hubbard U or long-range dispersion forces. Here r²SCAN relaxes each crystal first and searches its magnetic orders. PBE0 then relaxes it again on a coarser k-mesh, and its energy is corrected to the usual mesh by the change that r²SCAN shows between the two. In HSE06, where we tested it, that leaves an error of about 2 meV per atom in an insulator, and up to 20 in a metal. Where both functionals give a crystal no moments and a gap of over 0.15 eV, and r²SCAN shows that the coarser mesh displaces its structure, that is corrected in the same way."}, "notes": ["PBE0 began from r²SCAN's result, and ran on a coarser k-mesh. Its energy is corrected to the usual mesh by the change that r²SCAN shows between the two, which in a metal leaves it uncertain by 5 to 20 meV per atom."], "values": {"volume_Å3_per_atom": 20.04, "density_g_per_cm3": 15.72, "formation_energy_eV_per_atom": -0.873, "band_gap_eV": 0.0, "magnetic_order": "none"}, "structure": {"cell": {"a": 3.657, "c": 8.989}, "sites": [["Lu", "2a", 0, 0, 0], ["Au", "4e", 0, 0, 0.3357]], "relaxed_in": "PBE0", "starting_structure": "a calculated one from the Materials Project", "before_relaxation": {"space_group": "I4/mmm", "cell": {"a": 3.645, "c": 8.897}, "sites": [["Lu", "2a", 0, 0, 0], ["Au", "4e", 0, 0, 0.3361]]}}, "notes_on_the_results": {"notes": ["Relaxed LuAu₂: space group I4/mmm, 3 atoms in the primitive cell, 20.04 Å³ per atom, 15.72 g/cm³", "Neighbours: Lu has 10 Au (8 at 2.98 and 2 at 3.02 Å). Au has 5 Au (1 at 2.95 and 4 at 3.01 Å) and 5 Lu (4 at 2.98 and 1 at 3.02 Å). The shortest Lu–Lu distance is 3.66 Å.", "Formation energy: −0.873 eV per atom, from hcp Lu (space group P6_3/mmc, ferromagnetic in the lowest state that our search found in PBE0, unlike the real metal) and fcc Au (space group Fm-3m).", "Magnetism: no moments. No lower state with moments came from a search in r²SCAN.", "r²SCAN had relaxed the crystal to 19.79 Å³ per atom.", "Band gap (PBE0): none, so it is a metal."]}, "run_times": {"this_calculation": ["r²SCAN single point, 6 runs (3 atoms): from 5 s (512 k-points, light settings) to 14 s (3,888 k-points) on 4 vCPUs, summing to 45 s.", "r²SCAN relaxation (3 atoms, 600 k-points, 5 steps): 10 s on 4 vCPUs (AMD EPYC).", "r²SCAN relaxation (3 atoms, 3,888 k-points, 4 steps): 9 s on 16 vCPUs (AMD EPYC).", "PBE0 relaxation (3 atoms, 432 k-points, 5 steps): 3.0 min on 16 vCPUs (Intel Xeon).", "Together these used 54 vCPU-minutes."]}}